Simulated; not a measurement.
{"formula": "Cd3V2O8", "space_group": "Cmce", "property": "band gap", "method": {"name": "HSE06, without phonons or spin–orbit coupling, but for the values that name the coupling", "program": "dft"}, "notes": ["HSE06's band edges were sought on its k-mesh, at points where the ground state's bands lie at or near their edges, and where its own levels pointed to a narrower gap. So a place that symmetry doesn't fix is usually taken from those bands, and is only rough.", "Coordinates of k are in the reciprocal axes of the conventional cell."], "values": {"band_gap_eV": 4.27, "gap_type": "indirect", "valence_top_at": "zone-boundary point k = (0, 1, 0)", "conduction_bottom_at": "near k = (0.37, 0, 0)", "least_direct_gap_eV": 4.43, "least_direct_gap_at": "near k = (0, 0.67, 0)", "band_gap_with_spin_orbit_eV": 4.27}, "structure": {"cell": {"a": 6.55, "b": 12.08, "c": 8.766}, "sites": [["Cd", "4a", 0, 0, 0], ["Cd", "8e", 0.25, 0.1406, 0.25], ["V", "8f", 0, 0.1175, 0.6203], ["O", "8f", 0, 0.0012, 0.7461], ["O", "8f", 0, 0.238, 0.7239], ["O", "16g", 0.2127, 0.1168, 0.5099]], "relaxed_in": "r²SCAN", "starting_structure": "a calculated one from the Alexandria database"}, "ground_state": {"method": "r²SCAN", "program": "dft", "energy_above_hull_meV_per_atom": 1, "band_gap_eV": 3.15, "magnetic_order": "none"}, "notes_on_the_results": {"notes": ["Spin–orbit coupling doesn't change the gap in r²SCAN on this structure, and so is taken not to change HSE06's."], "on_the_method": {"known_error": "In our tests on 35 oxides of early transition metals to which it gave over 4 eV, HSE06's gap was always wider than the measured one, mostly an edge of absorption, by 1.0 eV on average."}}, "run_times": {"this_property": ["HSE06 single point with band energies (26 atoms, 3×3×3 k-mesh, bands at 6 k-points): 60 s on 16 vCPUs (Intel Xeon).", "r²SCAN+SOC single point with band energies (26 atoms, 36 k-points, with a search for the band edges over many further k-points): 41 s on 16 vCPUs (Intel Xeon).", "Together these used 27 vCPU-minutes.", "Of these, the runs added for a study of the band edges with spin–orbit coupling (methods run: r²SCAN+SOC) used 11 vCPU-minutes.", "A calculation may also rest on runs that weren't added for it."]}}